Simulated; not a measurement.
{"series": "Al(CH3CH(CH3)O)Cl*, on the clean faces of conductors", "what_changes": "the face", "about": "These values are gathered from the members' own records, and the series may have further members that aren't given here. A pair of members is compared in the methods that have both. The methods disagree on it if two put it in opposite orders, each by more than any stated margin, and it's otherwise too close to tell if one is within that margin. Signs are counted likewise. A percentage is null where the mean size is within the margin. Agreement between methods doesn't show that they're right.", "quantities": [{"quantity": "the energy of Al(solid) + 3 CH4(g) + H2O(g) + HCl(g) → Al(CH3CH(CH3)O)Cl* + 4 H2(g), in eV", "methods_and_checks": ["Plane-wave PAW DFT. rev-vdW-DF2 made the structures and vibrations, from starts that learned potentials proposed, and r²SCAN+rVV10, optB88-vdW and RPBE are single points on those structures. optB88-vdW is close kin to rev-vdW-DF2, so their agreement shows little, and RPBE has no dispersion, so it binds large fragments too weakly. A star marks what is adsorbed. Each fragment is alone in its cell on a clean face, where a film that grows is crowded and rough. Energies are electronic, with no zero-point energy unless they say so. Against 9 binding energies of H, O and small molecules on Ru, Rh and Ir, derived from measurements, the mean absolute error was 0.33 eV (29% of the mean size) in rev-vdW-DF2, 0.49 (43%) in r²SCAN+rVV10, 0.33 (29%) in optB88-vdW and 0.29 (25%) in RPBE. In rev-vdW-DF2, all of them were too strong. RPBE's error is mostly that of NH₃ and two alkanes, which it binds too weakly or not at all. In rev-vdW-DF2, 7 differences between them of over 0.2 eV (0.61 on average) were 25% off, and 100% had the right sign. So rev-vdW-DF2 missed our pass mark (0.2 eV and 25%, with differences under 50% off and 85% right in sign). Trends between faces are barely tested. No measured case had a halogen, a precursor or a large ligand, or was on Mo or a compound. In all 26 whole reactions that were checked against tabulated enthalpies (of metal halides, carbonyls and RuO₄), all four methods put the way from the gaseous precursor to the film too far uphill, by a mean 1.6 to 1.9 eV a molecule (47% to 57% of the mean size). Their spread doesn't show this error, and how it's shared among the steps is unknown."], "members": [{"member": "Al₃Ti(110)", "rev-vdW-DF2": -1.65, "r²SCAN+rVV10": -1.56, "optB88-vdW": -1.92, "RPBE": -0.18}, {"member": "γ-TiAl(110)", "rev-vdW-DF2": -1.69, "r²SCAN+rVV10": -1.64, "optB88-vdW": -1.98, "RPBE": -0.22}], "agreement": {"margin": 0.05, "all methods but RPBE": {"on_each_member's_sign": {"agree": 2, "disagree": 0}, "on_each_pair's_order": {"agree": 0, "disagree": 0, "too_close_to_tell": 1}}, "all methods": {"on_each_member's_sign": {"agree": 2, "disagree": 0}, "on_each_pair's_order": {"agree": 0, "disagree": 0, "too_close_to_tell": 1}}, "r²SCAN+rVV10 against rev-vdW-DF2": {"on_each_member's_sign": {"agree": 2, "disagree": 0}, "on_each_pair's_order": {"agree": 0, "disagree": 0, "too_close_to_tell": 1}, "mean_difference": 0.07, "mean_absolute_difference_as_percent_of_the_mean_size": 4.2, "mean_absolute_difference_in_changes_between_members_as_percent_of_their_mean_size": null}, "optB88-vdW against rev-vdW-DF2": {"on_each_member's_sign": {"agree": 2, "disagree": 0}, "on_each_pair's_order": {"agree": 0, "disagree": 0, "too_close_to_tell": 1}, "mean_difference": -0.28, "mean_absolute_difference_as_percent_of_the_mean_size": 16.8, "mean_absolute_difference_in_changes_between_members_as_percent_of_their_mean_size": null}, "RPBE against rev-vdW-DF2": {"on_each_member's_sign": {"agree": 2, "disagree": 0}, "on_each_pair's_order": {"agree": 0, "disagree": 0, "too_close_to_tell": 1}, "mean_difference": 1.47, "mean_absolute_difference_as_percent_of_the_mean_size": 88.0, "mean_absolute_difference_in_changes_between_members_as_percent_of_their_mean_size": null}}}]}